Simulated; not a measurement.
{"formula": "CoF2", "space_group": "P4_2/mnm", "property": "refractive index and optical absorption", "method": {"name": "r²SCAN+U by independent particles, moved to HSE06's gap, without excitons, local fields, phonons or spin–orbit coupling", "program": "dft", "known_error": "We have no test on magnets, and in our tests on 54 other crystals with direct gaps over 1.2 eV, it missed the refractive index measured below the gap by 3% on average."}, "notes": ["In a magnet one shift for all transitions is crude, and those within an ion's own shell, which colour many such crystals, are missing.", "The onsets share the error of HSE06's gap. In our tests on 44 magnetic insulators of 3d metals, HSE06 missed the measured gap, mostly an edge of absorption, by 0.7 eV on average, and was usually too wide.", "The remaining notes are on the crystal's structure and ground state.", "In our tests on five chlorides and bromides, the gap in r²SCAN with a U was up to 1.5 eV too narrow. We have tested no fluoride, whose gap may be several eV too narrow.", "r²SCAN+U can choose the wrong magnetic order, or give one to a crystal that really has none."], "structure": {"cell": {"a": 4.69, "c": 3.189}, "sites": [["Co", "2a", 0, 0, 0], ["F", "4f", 0.3043, 0.3043, 0]], "relaxed_in": "r²SCAN+U (U = 2.3 eV on Co)", "starting_structure": "a calculated one from the Open Quantum Materials Database"}, "values": {"refractive_index_at_long_wavelengths": 1.54, "electronic_permittivity": 2.38, "refractive_index_at_589_nm": 1.55, "refractive_index_at_589_nm_by_polarisation": {"across c": 1.55, "along c": 1.57}, "birefringence_at_long_wavelengths": 0.019, "birefringence_at_589_nm": 0.019, "abbe_number": 67, "onset_of_direct_absorption_at_1_per_μm_eV": 6.21, "onset_above_band_gap_eV": 1.19, "onset_of_direct_absorption_at_10_per_μm_eV": 7.21, "direct_absorption_at_589_nm_per_μm": 0, "efficiency_of_an_ideal_solar_cell_0.5_μm_thick_by_direct_absorption_percent": 0.0}, "measured": ["The measured electronic permittivity is 2.25, in the basal plane, at room temperature, by infrared reflectivity, on a single crystal (Dubrovin et al., arXiv:2406.15574, 2024).", "Measured: electronic permittivity 2.25 (rutile, single crystal, in the basal plane, 300 K, infrared reflectivity).", "Measured: refractive index 1.52 (at 589 nm, in the basal plane).", "Measured: refractive index 1.547 (at 589 nm, along c)."], "ground_state": {"method": "r²SCAN+U", "program": "dft", "energy_above_hull_meV_per_atom": 0, "magnetic_order": "antiferromagnetic"}, "notes_on_the_results": {"notes": ["Every transition is moved up by 1.18 eV, which makes the least direct gap 5.04 eV, as in HSE06. The band gap in HSE06 is 5.02 eV, and without phonons nothing is absorbed between the two.", "The transition across r²SCAN+U's least direct gap, at R, is forbidden or nearly so: its Kane energy 2|p|²/m is under 0.01 eV. No transition at that point up to 3.0 eV higher has a mean Kane energy of 1 eV.", "Direct absorption that is under 1 per μm, but can still matter in a thick piece, begins at the least direct gap of 5.04 eV.", "The polarisations' onsets lie close together: their spread, from where one reaches 1 per μm to where all do, is 0.03 eV.", "Up to 12 eV, the mean ε₂, smoothed by 0.1 eV, has peaks of 0.34 at 6.5 eV, 1.4 at 7.7 eV, 1.3 at 8.2 eV and 2.5 at 10.5 eV.", "The remaining notes are on the crystal's structure and ground state.", "The crystal's relaxation began in space group Pnnm with 6 atoms in the primitive cell, and ended within 0.03 Å of the higher symmetry of space group P4_2/mnm."]}, "run_times": {"this_property": ["HSE06 single point with band energies (6 atoms, 64 k-points, bands at 1 k-point, spin-polarised): 6 s on 16 vCPUs (AMD EPYC).", "r²SCAN+U single point with independent-particle optics (6 atoms, 540 k-points, 270-point k-mesh for the optics, 58 bands, k·p interpolation between the k-points, spin-polarised): 36 s on 4 vCPUs (AMD EPYC).", "r²SCAN+U single point with independent-particle optics (6 atoms, 540 k-points, 1 k-point for the optics, 21 empty bands, spin-polarised): 30 s on 4 vCPUs (AMD EPYC).", "Together these used 6.0 vCPU-minutes."]}}